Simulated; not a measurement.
{"formula": "Ag2CdSiTeS3", "space_group": "Cm", "property": "Seebeck coefficient against doping and temperature", "of": {"carriers": "holes"}, "method": {"name": "Boltzmann equation at a constant relaxation time, on r²SCAN's bands with spin–orbit coupling", "program": "The DFT code and BoltzTraP2 26.3.1", "known_error": "In our tests on 18 doped crystals with gaps under 1 eV in r²SCAN, it missed 76 measured coefficients by 24 μV/K in the median, and nine in ten by under 100."}, "notes": ["BoltzTraP2 interpolated the bands from 358 k-points that symmetry leaves distinct, and misses further points near the edges by about 1 meV.", "Each mass is that of one parabolic band with as many holes and the same conductivity or Seebeck coefficient. Those are of the holes alone, and count the undoped crystal's own among them.", "The values without an axis are for grains of all orientations side by side. In so low a symmetry the axes are the conductivity's principal ones, which are found anew at each doping and temperature.", "While one sign of carrier conducts, the coefficient depends on how the relaxation time changes with energy, and not on its length. The second set of values has scattering in proportion to the density of states, which in doped crystals missed measurements by more, nearly always falling short, and sometimes had the wrong sign.", "The highest power factor is sought among the dopings of 10¹⁷ to 10²¹ per cm³ that give the coefficient the carriers' own sign, and leave the Fermi level within 0.5 eV of the gap.", "Doping only moves the Fermi level in the static crystal's bands, which is crude at 10²¹ per cm³. Phonon drag and polarons are left out, and whether the crystal can be so doped or so heated isn't calculated.", "The remaining notes are on the crystal's structure and ground state.", "r²SCAN puts Cu's and Ag's filled d levels too high, so such a compound's gap is typically 0.6 to 1.1 eV too narrow, and can close."], "caution": "Some of these results are doubtful; see the notes after them.", "structure": {"cell": {"a": 8.236, "b": 7.94, "c": 7.135, "beta": 123.92}, "sites": [["Ag", "4b", 0, 0.2085, 0], ["Cd", "2a", 0.4714, 0, 0.4702], ["Si", "2a", 0.9532, 0, 0.4617], ["Te", "2a", 0.3198, 0, 0.7367], ["S", "2a", 0.8454, 0, 0.6725], ["S", "4b", 0.3625, 0.2832, 0.2453]], "relaxed_in": "r²SCAN", "starting_structure": "a calculated one from the Open Quantum Materials Database"}, "values": {"net_doping_per_cm3": [1e+18, 1e+19, 1e+20, 1e+21], "seebeck_coefficient_microvolt_per_K": {"300 K": [571, 374, 189, 54], "600 K": [662, 464, 270, 96], "900 K": [581, 508, 312, 125]}, "seebeck_coefficient_with_scattering_by_density_of_states_microvolt_per_K": {"300 K": [497, 303, 133, 32], "600 K": [601, 406, 217, 65], "900 K": [-324, 424, 265, 90]}, "seebeck_coefficient_by_axis_microvolt_per_K": {"best conducting": {"300 K": [574, 377, 192, 57], "600 K": [667, 469, 274, 100], "900 K": [648, 513, 317, 128]}, "second": {"300 K": [557, 360, 175, 56], "600 K": [643, 445, 251, 98], "900 K": [456, 496, 304, 125]}, "third": {"300 K": [574, 377, 192, 34], "600 K": [660, 463, 267, 69], "900 K": [403, 491, 296, 101]}}, "conductivity_over_relaxation_time_1e18_per_ohm_m_s": {"300 K": [0.032, 0.32, 3.1, 26], "600 K": [0.029, 0.29, 2.8, 24], "900 K": [0.029, 0.26, 2.5, 22]}, "conductivity_over_relaxation_time_by_axis_1e18_per_ohm_m_s": {"best conducting": {"300 K": [0.065, 0.65, 6.4, 57], "600 K": [0.061, 0.61, 6.0, 54], "900 K": [0.059, 0.55, 5.5, 49]}, "second": {"300 K": [0.018, 0.18, 1.7, 11], "600 K": [0.014, 0.14, 1.3, 11], "900 K": [0.014, 0.12, 1.1, 9.7]}, "third": {"300 K": [0.012, 0.12, 1.2, 9.6], "600 K": [0.011, 0.11, 1.1, 8.4], "900 K": [0.012, 0.097, 0.94, 7.2]}}, "undoped_seebeck_coefficient_microvolt_per_K": {"600 K": -494, "900 K": -334}, "undoped_seebeck_coefficient_with_scattering_by_density_of_states_microvolt_per_K": {"600 K": -794, "900 K": -527}, "undoped_seebeck_coefficient_by_axis_microvolt_per_K": {"best conducting": {"600 K": -219, "900 K": -134}, "second": {"600 K": -710, "900 K": -486}, "third": {"600 K": -650, "900 K": -458}}, "undoped_conductivity_over_relaxation_time_1e18_per_ohm_m_s": {"600 K": 0.00052, "900 K": 0.021}, "undoped_conductivity_over_relaxation_time_by_axis_1e18_per_ohm_m_s": {"best conducting": {"600 K": 0.00064, "900 K": 0.025}, "second": {"600 K": 0.0005, "900 K": 0.02}, "third": {"600 K": 0.00044, "900 K": 0.017}}, "undoped_carriers_of_each_sign_per_cm3": {"600 K": 3400000000000000.0, "900 K": 1.4e+17}, "fermi_level_below_the_valence_band_top_eV": {"300 K": [-0.1, -0.04, 0.03, 0.18], "600 K": [-0.27, -0.15, -0.02, 0.17], "900 K": [-0.45, -0.27, -0.09, 0.14]}, "conductivity_mass_in_electron_masses": {"300 K": [0.88, 0.89, 0.91, 1.1], "600 K": [0.98, 0.99, 1.0, 1.2], "900 K": [1.1, 1.1, 1.1, 1.3]}, "seebeck_mass_in_electron_masses": {"300 K": [1.8, 1.8, 1.9, 1.8], "600 K": [1.9, 1.9, 1.9, 1.7], "900 K": [1.7, 1.7, 1.7, 1.6]}, "highest_power_factor_over_relaxation_time_1e10_W_per_m_K2_s": {"300 K": 12, "600 K": 28, "900 K": 38}, "doping_at_that_power_factor_per_cm3": {"300 K": 2e+20, "600 K": 4e+20, "900 K": 5e+20}, "seebeck_coefficient_at_that_power_factor_microvolt_per_K": {"300 K": 136, "600 K": 158, "900 K": 173}, "gap_of_these_bands_eV": 0.95}, "ground_state": {"method": "r²SCAN", "program": "dft", "energy_above_hull_meV_per_atom": 72, "magnetic_order": "none"}, "notes_on_the_results": {"notes": ["The undoped crystal's own electrons and holes change the coefficient by 10 μV/K or more up to 10¹⁸ per cm³ at 900 K, and the second set's often at heavier doping and lower temperature too. Those values hang on the gap, and on giving electrons and holes the same relaxation time. r²SCAN usually makes a gap too narrow. HSE06 gives these bands a gap of 1.49 eV.", "The bands have a gap of 0.95 eV, against a gap of 0.96 eV without spin–orbit coupling.", "Within 0.3 eV of their top, the valence bands have maxima at a point near k = (0.75, 0, −0.17) (2 valleys). Here k is in the reciprocal axes of the conventional cell. Valleys with a barrier of under 15 meV between them count as one.", "The undoped values hang on the gap, and the coefficient above all on the assumption that electrons and holes have the same relaxation time. At 600 K they hold only for a perfect crystal, since a real one's defects can outnumber so few carriers. At 600 K the coefficient can be tens of μV/K off, since the sums count no state over 18 kT from the Fermi level. At 300 K the gap is too wide for the sums to give them."]}, "run_times": {"this_property": ["r²SCAN+SOC single point with band energies, 4 runs (8 atoms, 100 k-points): from 18 s (bands at 5 k-points) to 78 s (bands at 156 k-points) on 16 vCPUs (Intel Xeon), summing to 3.4 min.", "BoltzTraP2, band interpolation and Boltzmann transport (8 atoms, 10 bands, 358 irreducible k-points): 28 s on 4 vCPUs (AMD EPYC).", "BoltzTraP2, band interpolation and search for valleys (8 atoms, 10 bands, 358 irreducible k-points): 20 s on 4 vCPUs (AMD EPYC).", "Together these used 57 vCPU-minutes."]}}